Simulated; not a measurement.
{"formula": "K3ReS4", "space_group": "Cmc2_1", "property": "effective masses", "method": {"name": "r²SCAN+rVV10 without spin–orbit coupling or phonons, as the bare bands' conductivity masses, averaged over each edge's carriers at 300 K", "program": "The DFT code and BoltzTraP2 26.3.1", "known_error": "We have no test on magnets or on bands as narrow as its holes', whose masses depend strongly on the functional, and whose real carriers often hop as small polarons."}, "notes": ["A carrier's mass is the harmonic mean over directions.", "The distance to the next band is the least at one k-point, among the states within 0.1 eV of the edge.", "Spin–orbit coupling on its heavy atoms can change the masses markedly.", "The moments are held in their order, which a real crystal may have lost at 300 K. Another order, even of nearly the same energy, can halve or double a heavy mass.", "Coordinates of k are in the reciprocal axes of the conventional cell.", "The remaining notes are on the crystal's structure and ground state.", "Without a U, the gap in r²SCAN+rVV10 of a compound with moments on an open d shell can be several times too narrow.", "With spin–orbit coupling a gap in r²SCAN+rVV10 is usually too narrow, so it needn't be nearer the real one than the gap without.", "The magnetic orders were compared without spin–orbit coupling, which is strong on Re, and can change which is lowest.", "r²SCAN+rVV10 can choose the wrong magnetic order, or give one to a crystal that really has none."], "caution": "Some of these results are doubtful; see the notes after them.", "structure": {"cell": {"a": 10.431, "b": 11.22, "c": 7.547}, "sites": [["K", "4a", 0, 0.1948, 0], ["K", "8b", 0.2186, 0.4647, 0.0074], ["Re", "4a", 0, 0.2562, 0.5005], ["S", "4a", 0, 0.0776, 0.3717], ["S", "4a", 0, 0.3994, 0.2963], ["S", "8b", 0.1731, 0.2747, 0.6694]], "relaxed_in": "r²SCAN+rVV10", "starting_structure": "a calculated one from the Open Quantum Materials Database"}, "values": {"electron_mass_mₑ": 1.8, "electron_masses_by_direction_mₑ": {"along a": 1.6, "along b": 1.7, "along c": 2.0}, "electron_density_of_states_mass_mₑ": 2.5, "effective_density_of_conduction_states_at_300_K_per_cm3": 1e+20, "conduction_bottom_at": "zone-boundary point k = (0.5, 0.5, 0)", "distance_to_the_next_conduction_band_of_its_spin_eV": 0.07, "hole_mass_mₑ": 5.1, "hole_masses_by_direction_mₑ": {"along c": 4.2, "along b": 5.7, "along a": 6.0}, "hole_density_of_states_mass_mₑ": 9.7, "effective_density_of_valence_states_at_300_K_per_cm3": 7.6e+20, "valence_top_at": "zone-boundary point k = (0, 1, 0.5)", "distance_to_the_next_valence_band_of_its_spin_eV": 0.0}, "ground_state": {"method": "r²SCAN+rVV10", "program": "dft", "energy_above_hull_meV_per_atom": 27, "magnetic_order": "antiferromagnetic"}, "notes_on_the_results": {"notes": ["The gap of these bands, 0.99 eV, is well under HSE06's, 1.73, so their edges may be other states than the real ones, or have other shapes."]}, "run_times": {"this_property": ["r²SCAN+rVV10 single point with band energies, 5 runs (16 atoms, 96 k-points, spin-polarised): from 74 s (bands at 223 k-points) to 2.6 min (bands at 320 k-points) on 16 vCPUs, summing to 9.2 min.", "BoltzTraP2, band interpolation and Boltzmann transport (16 atoms, 12 bands, 513 irreducible k-points): 6 s on 4 vCPUs (AMD EPYC).", "Together these used 2.5 vCPU-hours."]}}